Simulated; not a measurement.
{"formula": "Bi3InSe6", "space_group": "Cmc2_1", "property": "spin–orbit splittings at the band edges", "method": {"name": "r²SCAN with spin–orbit coupling", "program": "dft", "known_error": "In our tests on 11 semiconductors with no atom heavier than tellurium, r²SCAN's split-off energies were typically 5% under the measured ones (in Carrier and Wei, arXiv:cond-mat/0403409), while its gaps are usually too narrow, and its spin splittings have had only one test against measurement (Sakano et al., arXiv:1205.3005)."}, "notes": ["The bands, and so the gap, were made self-consistent with spin–orbit coupling, with no atom moved.", "The ground state's gap with the coupling is from another run, whose band edges were sought in another way.", "Coordinates of k are in the reciprocal axes of the conventional cell.", "The remaining notes are on the crystal's structure and ground state.", "Without spin–orbit coupling, the gap in r²SCAN+rVV10 of a compound of Pb, Bi or Po can be far wider than the real one, as it is in PbTe and Bi₂Te₃.", "With spin–orbit coupling a gap in r²SCAN+rVV10 is usually too narrow, so it needn't be nearer the real one than the gap without."], "caution": "The crystal's structure or ground state is in some doubt; see the notes after the results.", "values": {"r²SCAN_gap_without_the_coupling_eV": 1.27, "r²SCAN_gap_with_the_coupling_eV": 0.81, "valence_top_at": "near k = (0, 0.58, 0)", "conduction_bottom_at": "near k = (0, 0.17, 0.15)", "valence_spin_splitting_meV": 35, "conduction_spin_splitting_meV": 190, "conduction_spin_splitting_coefficient_α_eV_Å": 1.5}, "measured": ["Measured on Bi1.5In0.5Se3 (alloy, R-3m): band gap 0.6 eV (film, optical)."], "structure": {"cell": {"a": 11.509, "b": 14.255, "c": 6.956}, "sites": [["Bi", "4a", 0, 0.0972, 0], ["Bi", "8b", 0.1865, 0.3999, 0.098], ["In", "4a", 0, 0.3011, 0.6267], ["Se", "4a", 0, 0.2769, 0.2638], ["Se", "4a", 0, 0.4642, 0.793], ["Se", "8b", 0.1627, 0.0338, 0.2977], ["Se", "8b", 0.1721, 0.2281, 0.8206]], "relaxed_in": "r²SCAN+rVV10", "starting_structure": "a calculated one from the Alexandria database"}, "ground_state": {"method": "r²SCAN+rVV10", "program": "dft", "energy_above_hull_meV_per_atom": 68, "magnetic_order": "none"}, "notes_on_the_results": {"notes": ["Without the coupling, neither edge is a threefold level that lies clear of the other bands, so no split-off energy is given.", "Spins at the valence edge: the band's two branches lie 35 meV apart. The edge lies 0.184 Å⁻¹ from the zone-boundary point k = (0, 1, 0), where time reversal makes them meet, and 35 meV higher than the band there. The mean of the two branches is higher at the edge too, and without the coupling the edge already lies 0.11 Å⁻¹ from that point. So it has been moved by something besides the splitting, and no linear coefficient describes it. Close to that point the band's branches part by 2αk, with α of 0.12 eV Å along [0 1 0], under 0.05 along [1 0 0], and next to nothing at right angles to both, which doesn't count as the edge's.", "Spins at the conduction edge: the band's two branches lie 192 meV apart. The edge lies 0.151 Å⁻¹ from Γ, where time reversal makes them meet, and 60 meV lower than the band there. Near Γ they part by 2αk, with a linear coefficient α of 1.46 eV Å along [0 1 0], 0.55 along [1 0 0], and next to nothing at right angles to both. The edge's offset is partly in a direction with less splitting, and parts the levels only as 0.073 Å⁻¹ would at the largest α. The spins mix Rashba's pattern with Dresselhaus's. Their component along any one axis makes up at most 89% of their squared length, with each direction of k weighted by its splitting squared. Rashba's pattern makes up 81% of the spins' squared length, with the same weights.", "The remaining notes are on the crystal's structure and ground state.", "Another structure of this formula, one from the Materials Project in space group R3m, lies 64 meV per atom below the crystal.", "The ground state's band edges weren't searched for again with spin–orbit coupling, so its gap with that may be too wide."]}, "run_times": {"this_property": ["r²SCAN single point, 2 runs (20 atoms): 14 s (16 k-points) and 53 s (64 k-points) on 4 vCPUs (AMD EPYC).", "r²SCAN single point with band energies, 3 runs (20 atoms, 16 k-points): from 22 s (bands at 46 k-points) to 37 s (bands at 55 k-points) on 16 vCPUs (AMD EPYC), summing to 84 s.", "r²SCAN single point with band energies, 2 runs (20 atoms, 16 k-points): 35 s (bands at 14 k-points) and 36 s (bands at 12 k-points) on 4 vCPUs (AMD EPYC).", "r²SCAN+SOC single point with band energies (20 atoms, 16 k-points, with a search for the band edges over many further k-points): 2.7 min on 16 vCPUs (AMD EPYC).", "Together these used 75 vCPU-minutes."]}}